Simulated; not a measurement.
{"formula": "Ag3SnF8", "space_group": "C222", "property": "Bader charges", "method": {"name": "r²SCAN, with Bader's analysis of the density", "program": "our DFT code", "known_error": "In our tests on over 100 crystals, our DFT code's and VASP's mean charges of an element differed by 0.01 e in the median, and by about 0.3 e at most, in perchlorates, where our DFT code's match a calculation with all the electrons."}, "notes": ["Sites are numbered by element in the order of the structure's list, and are given only where an element's atoms differ by 0.05 e or more.", "A Bader charge is not an oxidation state: in a salt it's usually smaller, and in an alloy it also counts how the atoms share the space.", "Our own script averages the atoms' charges, and gives any maximum of the density on a bond between two like atoms of a non-metal or metalloid to those atoms.", "Electrons between the atoms, as in an electride, count as an atom's unless the density has a maximum there.", "The values leave out spin–orbit coupling.", "The remaining notes are on the crystal's structure and ground state.", "Without a U, r²SCAN can turn an insulating oxide or halide with moments into a metal.", "r²SCAN can give a metal moments that are too large, or that the real one lacks, and can choose the wrong order."], "caution": "The crystal's structure or ground state is in some doubt; see the notes after the results.", "structure": {"cell": {"a": 5.629, "b": 10.987, "c": 6.924}, "sites": [["Ag", "2a", 0, 0, 0], ["Ag", "4k", 0.25, 0.25, 0.7625], ["Sn", "2d", 0, 0, 0.5], ["F", "4g", 0, 0.193, 0], ["F", "4h", 0, 0.1826, 0.5], ["F", "8l", 0.2402, 0.0126, 0.7056]], "relaxed_in": "r²SCAN", "starting_structure": "a calculated one from the Alexandria database"}, "values": {"mean_charges_e": {"Ag": 0.98, "Sn": 2.81, "F": -0.72}, "charges_of_unlike_sites_e": {"Ag1": 1.05, "Ag2": 0.94, "F1": -0.67, "F2": -0.74, "F3": -0.73}, "mean_basin_volumes_Å3": {"Ag": 19.8, "Sn": 9.4, "F": 15.7}}, "ground_state": {"method": "r²SCAN", "program": "our DFT code", "energy_above_hull_meV_per_atom": 69, "magnetic_order": "ferromagnetic", "kind_of_order_is_decided_in_this_method": false}, "notes_on_the_results": {"notes": ["The basins leave out 9% of the cell, where the density is under 0.001 electrons per bohr³.", "The remaining notes are on the crystal's structure and ground state.", "The magnetic order is undecided, since the lowest states are too close to rank with confidence."]}, "run_times": {"this_property": ["Our DFT code, r²SCAN single point with Bader charges (12 atoms, 480 k-points, spin-polarised): 51 s on 16 vCPUs (AMD EPYC)."]}}